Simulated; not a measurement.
{"formula": "PdCu3Al2", "space_group": "Fddd", "property": "relaxed structure and formation energy", "method": {"name": "r²SCAN", "program": "dft", "known_error": "On alloys and other crystals with few anions or none in our tests, it missed measured formation enthalpies by 0.05 eV per atom and volumes by 1.5% on average. Its competing phases and elements may have used any of our builds. Put on one zero, their energies agreed within 0.13 meV per atom in nine of ten, but about one magnetic run in fifty ended in another state."}, "notes": ["A learned potential took the relaxation's first steps, and DFT finished it. No distortion of lower symmetry was looked for, except any that an order of spins or orbitals brings, so the crystal may be unstable against one.", "The hull is built from a list of measured and predicted phases of these elements, in the same method. Most of those were relaxed by a learned potential and then loosely by DFT, which in a few left the potential's cell as it was.", "In our tests the cohesive energies of 22 transition metals missed by 0.4 eV per atom on average, and a compound carries its elements' errors in proportion.", "The states at the Fermi level are averaged over about 0.1 eV.", "A label such as Cu1 counts that element's sites, in the structure's order.", "The formation energy is relative to fcc Pd (ferromagnetic in r²SCAN, unlike the real metal; the moments lower that metal by about 10 meV per Pd atom), fcc Cu and fcc Al.", "Our list of phases has no other structure of this formula, so none was compared."], "structure": {"origin_choice": 2, "cell": {"a": 5.166, "b": 7.784, "c": 15.377}, "sites": [["Pd", "8a", 0.125, 0.125, 0.125], ["Cu", "8b", 0.125, 0.125, 0.625], ["Cu", "16g", 0.125, 0.125, 0.4652], ["Al", "16g", 0.125, 0.125, 0.299]], "relaxed_in": "r²SCAN", "before_relaxation": {"source": "a calculated one from the Alexandria database", "space_group": "Fddd", "origin_choice": 2, "cell": {"a": 5.219, "b": 7.825, "c": 15.641}, "sites": [["Pd", "8a", 0.125, 0.125, 0.125], ["Cu", "8b", 0.125, 0.125, 0.625], ["Cu", "16g", 0.125, 0.125, 0.465], ["Al", "16g", 0.125, 0.125, 0.2993]]}}, "values": {"formation_energy_eV_per_atom": -0.384, "energy_above_hull_meV_per_atom": 58, "cohesive_energy_eV_per_atom": 4.21, "band_gap_eV": 0.0, "states_at_fermi_level_per_eV_per_atom": 0.27, "unenhanced_sommerfeld_coefficient_mJ_per_K2_per_mol_of_atoms": 0.63, "density_g_per_cm3": 7.54, "volume_Å3_per_atom": 12.88, "magnetic_order": "none", "dimensions_of_bonding": 3, "is_polar": false, "nearest_neighbours_Å": {"Cu–Cu": 2.46, "Cu–Al": 2.55, "Pd–Cu": 2.58}, "neighbours": {"Pd": "6 Cu (2 at 2.58 and 4 at 2.72 Å) and 6 Al (4 at 2.61 and 2 at 2.68 Å) [cuboctahedron]", "Cu1": "6 Cu (2 at 2.46 and 4 at 2.72 Å), 2 Pd at 2.58 Å and 4 Al at 2.61 Å [cuboctahedron]", "Cu2": "5 Cu (1 at 2.46, 2 at 2.57 and 2 at 2.72 Å), 5 Al (1 at 2.55, 2 at 2.59 and 2 at 2.67 Å) and 2 Pd at 2.72 Å [cuboctahedron]", "Al": "7 Cu at 2.55 to 2.67 Å, 3 Pd (2 at 2.61 and 1 at 2.68 Å) and 2 Al at 2.78 Å [cuboctahedron]"}, "lowest_mixture_of_other_formulas": [{"formula": "Cu3Al", "space_group": "Pmmn", "share_of_atoms": 0.667, "formation_energy_eV_per_atom": -0.199, "structure_is_from": "the Materials Project"}, {"formula": "PdAl", "space_group": "P2_13", "share_of_atoms": 0.333, "formation_energy_eV_per_atom": -0.926, "structure_is_from": "the Materials Project"}], "energy_above_that_mixture_meV_per_atom": 58}, "notes_on_the_results": {"notes": ["No lower state came from starting with parallel or opposed spins."]}, "run_times": {"relaxation_and_ground_state": ["The learned potential PET-MAD, first guess at the structure, which DFT may not use (12 atoms): 23 s on 4 vCPUs (AMD EPYC).", "r²SCAN single point, 7 runs (12 atoms): from 9 s (75 k-points, spin-polarised) to 43 s (240 k-points, spin-polarised, light settings) on 4 vCPUs, summing to 3.0 min.", "r²SCAN single point, 5 runs: from 21 s (12 atoms, 720 k-points) to 75 s (24 atoms, 180 k-points, spin-polarised, light settings) on 16 vCPUs (Intel Xeon), summing to 4.0 min.", "r²SCAN relaxation (12 atoms, 256 k-points, 6 steps): 17 s on 16 vCPUs (Intel Xeon).", "r²SCAN single point with band energies (12 atoms, 288 k-points, bands at 229 k-points): 18 s on 16 vCPUs (Intel Xeon).", "Together these used 88 vCPU-minutes."]}}